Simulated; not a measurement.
{"formula": "Ce4O4S3", "space_group": "Pbam", "property": "a calculation that gave no result", "of": {"calculation": "the dielectric response"}, "method": {"name": "the dielectric response, for the crystal as relaxed in r²SCAN", "program": "dft"}, "notes": ["Perturbation theory here doesn't take r²SCAN with spin. So this calculation moves atoms for the vibrations and the Born charges, and takes the electronic permittivity from HSE06, or failing that from PBEsol. It also repeats the whole in PBEsol, for comparison. But where the gap on the k-mesh is under 0.3 eV, it first relaxes the crystal again, with a U or in PBEsol, and in PBEsol perturbation theory gives everything.", "The remaining notes are on the crystal's structure and ground state.", "r²SCAN leaves the 4f electron of trivalent Ce at the Fermi level, which can make an insulator a metal. A partly filled 4f shell has several states in r²SCAN, and a calculation can end in one that is up to 0.1 eV per atom above the lowest.", "Without a U, r²SCAN can turn an insulating oxide or halide with moments into a metal.", "r²SCAN can give a metal moments that are too large, or that the real one lacks, and can choose the wrong order."], "caution": "The crystal's structure or ground state is in some doubt; see the notes after the results.", "structure": {"cell": {"a": 6.852, "b": 14.755, "c": 3.953}, "sites": [["Ce", "4g", 0.2084, 0.3418, 0], ["Ce", "4h", 0.2171, 0.5773, 0.5], ["O", "4g", 0.1188, 0.6221, 0], ["O", "4h", 0.1397, 0.4289, 0.5], ["S", "2a", 0, 0, 0], ["S", "4h", 0.0058, 0.2201, 0.5]], "relaxed_in": "r²SCAN", "starting_structure": "a measured one from the Crystallography Open Database"}, "ground_state": {"method": "r²SCAN", "program": "dft", "energy_above_hull_meV_per_atom": 0, "magnetic_order": "ferrimagnetic", "kind_of_order_is_decided_in_this_method": false}, "notes_on_the_results": {"notes": ["The electrons, or their response, did not reach self-consistency.", "The remaining notes are on the crystal's structure and ground state.", "The magnetic order is undecided, since the lowest states are too close to rank with confidence."]}, "run_times": {"this_calculation": ["r²SCAN+U single point, 4 runs (22 atoms, spin-polarised): from 1.8 min (12 k-points, light settings) to 21 min (24 k-points) on 4 vCPUs, summing to 31 min.", "r²SCAN+U single point (22 atoms, 96 k-points, spin-polarised): 4.0 min on 16 vCPUs (AMD EPYC).", "r²SCAN+U search for the lowest filling of the orbitals, 2 runs (22 atoms, 8 k-points, spin-polarised, light settings): 6.7 to 7.2 min each on 4 vCPUs (Intel Xeon).", "r²SCAN+U relaxation (22 atoms, 96 k-points, spin-polarised, 8 steps): 34 min on 16 vCPUs (Intel Xeon).", "PBEsol+U single point, with its SCF unconverged (22 atoms, 24 k-points, spin-polarised): 23 min on 4 vCPUs (AMD EPYC).", "PBEsol+U single point, 2 runs (22 atoms, spin-polarised): 3.0 min (96 k-points) and 8.2 min (24 k-points) on 16 vCPUs (Intel Xeon).", "PBEsol+U single point, 3 runs (22 atoms, spin-polarised): from 46 s (12 k-points, light settings) to 1.9 min (24 k-points) on 4 vCPUs (Intel Xeon), summing to 3.5 min.", "PBEsol+U search for the lowest filling of the orbitals, 2 runs (22 atoms, 8 k-points, spin-polarised, light settings): 54 s to 9.4 min each on 4 vCPUs (Intel Xeon).", "PBEsol+U relaxation (22 atoms, 60 k-points, spin-polarised, 8 steps): 5.5 min on 16 vCPUs (AMD EPYC).", "PBEsol+U single point with band energies, 2 runs (22 atoms, 96 k-points, spin-polarised): 48 s (bands at 23 k-points) and 91 s (bands at 96 k-points) on 16 vCPUs (AMD EPYC).", "PBEsol+U DFPT Γ-point phonons, permittivity and Born charges with their ground state, with its SCF unconverged, 2 runs (22 atoms, 64 k-points, spin-polarised): 23 to 26 min each on 16 vCPUs.", "Together these used 34 vCPU-hours."]}}